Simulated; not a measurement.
{"formula": "NaCe2Ag3S6", "space_group": "C2/m", "property": "refractive index and optical absorption", "method": {"name": "r²SCAN by independent particles, moved to HSE06's gap, without excitons, local fields, phonons or spin–orbit coupling", "program": "dft", "known_error": "In our tests on 54 crystals with direct gaps over 1.2 eV, it missed the refractive index measured below the gap by 3% on average, while Abbe numbers were about a quarter too high, and absorption near the edge was often only half the measured."}, "notes": ["The onsets share the error of HSE06's gap. In our three tests on gaps that end in an empty f level, HSE06 without spin–orbit coupling lay 0 to 1.1 eV above the measured optical gap.", "Coordinates of k are in the reciprocal axes of the conventional cell.", "The remaining notes are on the crystal's structure and ground state.", "r²SCAN leaves the 4f electron of trivalent Ce at the Fermi level, which can make an insulator a metal. A partly filled 4f shell has several states in r²SCAN, and a calculation can end in one that is up to 0.1 eV per atom above the lowest.", "r²SCAN puts Cu's and Ag's filled d levels too high, so such a compound's gap is typically 0.6 to 1.1 eV too narrow, and can close."], "caution": "Some of these results are doubtful; see the notes after them.", "values": {"refractive_index_at_long_wavelengths": 3.03, "electronic_permittivity": 9.17, "refractive_index_at_589_nm": 3.33, "refractive_index_at_589_nm_by_polarisation": {"at 9° from c": 2.96, "nearly perpendicular to the bc plane": 3.38, "along b": 3.65}, "birefringence_at_long_wavelengths": 0.361, "birefringence_at_589_nm": 0.691, "abbe_number": null, "onset_of_direct_absorption_at_1_per_μm_eV": 1.49, "onset_above_band_gap_eV": 0.07, "onset_of_direct_absorption_at_10_per_μm_eV": 1.65, "direct_absorption_at_589_nm_per_μm": 31, "efficiency_of_an_ideal_solar_cell_0.5_μm_thick_by_direct_absorption_percent": 30.7}, "structure": {"cell": {"a": 16.037, "b": 4.146, "c": 7.96, "beta": 98.66}, "sites": [["Na", "2a", 0, 0, 0], ["Ag", "2c", 0, 0, 0.5], ["Ag", "4i", 0.3375, 0, 0.147], ["Ce", "4i", 0.342, 0, 0.6745], ["S", "4i", 0.1677, 0, 0.5591], ["S", "4i", 0.176, 0, 0.1054], ["S", "4i", 0.4941, 0, 0.2542]], "relaxed_in": "r²SCAN", "starting_structure": "a calculated one from the Alexandria database"}, "ground_state": {"method": "r²SCAN", "program": "dft", "energy_above_hull_meV_per_atom": 48, "magnetic_order": "none"}, "notes_on_the_results": {"notes": ["Every transition is moved up by 0.72 eV, which makes the least direct gap 1.44 eV, as in HSE06. That is also its band gap, to within 0.02 eV.", "The transition across r²SCAN's least direct gap, at a point near k = (0.53, 0, 0.46), is forbidden or nearly so: its Kane energy 2|p|²/m is under 0.01 eV. The first transition at that point whose mean Kane energy is 1 eV or more lies 3.01 eV higher.", "The polarisations' onsets lie close together: their spread, from where one reaches 1 per μm to where all do, is 0.01 eV.", "Up to 8 eV, the mean ε₂, smoothed by 0.1 eV, has peaks of 9.4 at 2.1 eV, 7.6 at 5.6 eV and 8.2 at 6.8 eV.", "Light of 589 nm lies above the direct gap, so the index there is the real part of a complex one, which we haven't tested and which can change fast with the wavelength. The mean index doesn't rise from 656 nm to 486, where it is 3.55 and 2.45, so it has no Abbe number.", "Sunlight (AM1.5G) offers 32.0 mA/cm² above the band gap of 1.42 eV, of which a film 500 nm thick on a mirror, with no reflection at its front, absorbs 29.7. With only the radiative loss of a perfect absorber with that gap, a film's efficiency would be 30.7%. That is as uncertain as the absorption near the edge.", "The shift exceeds the gap that it corrects, so the strength of the absorption near the edge is uncertain. r²SCAN misplaces the f levels of Ce, so the transitions from or to them are unreliable.", "Spin–orbit coupling, which is left out, narrows the least direct gap by 0.09 eV, and may move the onsets by as much.", "The remaining notes are on the crystal's structure and ground state.", "Its Ce comes out tetravalent, with no moment, which is doubtful in a compound without N, O, F or Cl: in our tests Ce was trivalent in all 30 such compounds that had a gap and a measured structure, though most of their formulas ask for that. So the real crystal, if it exists, may have moments on Ce, and then a narrower gap or none, whatever the method's usual error."]}, "run_times": {"this_property": ["HSE06 single point with band energies (12 atoms, 80 k-points, bands at 7 k-points): 5.8 min on 16 vCPUs (Intel Xeon).", "r²SCAN single point with independent-particle optics (12 atoms, 144 k-points, 137 bands, k·p interpolation between the k-points): 2.1 min on 4 vCPUs (Intel Xeon).", "r²SCAN single point with independent-particle optics (12 atoms, 144 k-points, 1 k-point for the optics, 42 empty bands): 70 s on 4 vCPUs (Intel Xeon).", "Together these used 1.8 vCPU-hours."]}}